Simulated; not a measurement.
{"formula": "K4Si23", "space_group": "Pm-3n", "property": "sound speeds, the Debye temperature, and rough estimates of the thermal conductivity", "method": {"name": "Christoffel's equation for sound, starting from the crystal as relaxed in r²SCAN", "program": "dft", "run_in": "r²SCAN", "by_quantity": ["Debye temperature, longitudinal speed of sound, transverse speed of sound: r²SCAN, from the elastic constants"], "in_general": "The elastic constants, from strained cells in the ground state's own method, give the speeds and the Debye temperature. Cahill's model gives the conductivity of a glass, and Slack's formula a rough one for the crystal, with no scattering calculated and the anharmonicity guessed from Poisson's ratio. In our test on 51 measured crystals, with r²SCAN's elastic constants, Slack's was typically off by a factor of 2.6, either way. The ground state's own program gives the stresses. Our own scripts fit the elastic constants to them, and apply the published formulas."}, "structure": {"cell": {"a": 10.294}, "sites": [["K", "2a", 0, 0, 0], ["K", "6c", 0.25, 0, 0.5], ["Si", "6d", 0.25, 0.5, 0], ["Si", "16i", 0.1849, 0.1849, 0.1849], ["Si", "24k", 0, 0.1186, 0.3066]], "relaxed_in": "r²SCAN", "starting_structure": "a calculated one from the Materials Project"}, "values": {"longitudinal_sound_speed_of_a_polycrystal_in_km/s": 8.1, "shear_sound_speed_of_a_polycrystal_in_km/s": 4.95, "Debye_mean_of_the_sound_speeds_in_km/s": 5.46, "highest_sound_speed_in_any_direction_in_km/s": 8.26, "lowest_sound_speed_in_any_direction_in_km/s": 4.67, "acoustic_impedance_of_a_polycrystal_in_MRayl": 19.8, "Debye_temperature_from_the_elastic_constants_in_K": 597, "least_lattice_thermal_conductivity_at_300_K_by_Cahill's_model_in_W/(m_K)": 1.09, "lattice_thermal_conductivity_at_300_K_by_Slack's_formula_in_W/(m_K)": null}, "notes_on_the_results": {"notes": ["Sound, from the elastic constants by the DFT code's r²SCAN: in a polycrystal 8.10 km/s lengthwise and 4.95 in shear, from a bulk modulus of 80.6 GPa, a shear modulus of 59.9 GPa and a density of 2.44 g/cm³. Its acoustic impedance is 19.8 MRayl.", "The three waves' speeds in km/s are 7.88, 5.14 and 5.14 along a. Over all directions they range from 4.67 to 8.26.", "Debye temperature: 597 K, from a mean speed of 5.46 km/s, which is over the single crystal's directions and weights the slowest waves most.", "Cahill's model gives 1.09 W/(m K) at 300 K for the conductivity that its lattice would have as a glass, which is roughly the least that it could have.", "In r²SCAN it is a metal, whose electrons carry and scatter heat, so Slack's estimate is left out."]}, "run_times": {"this_calculation": ["r²SCAN relaxation in a fixed cell for the elastic constants, 2 runs (54 atoms, 7×7×7 k-mesh): 4.0 min (5 steps) and 4.4 min (6 steps) on 16 vCPUs (AMD EPYC)."]}}